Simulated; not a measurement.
{"formula": "Ti3TeCl7", "space_group": "P3m1", "property": "effective masses", "method": {"name": "r²SCAN+U+rVV10 without spin–orbit coupling or phonons, as the bare bands' conductivity masses, averaged over each edge's carriers at 300 K", "program": "The DFT code and BoltzTraP2 26.3.1"}, "notes": ["A carrier's mass is the harmonic mean over directions.", "The distance to the next band is the least at one k-point, among the states within 0.1 eV of the edge.", "A density-of-states mass is that of one band with both spins which would hold as many carriers.", "Spin–orbit coupling on its heavy atoms can change the masses markedly.", "The moments are held in their order, which a real crystal may have lost at 300 K. Another order, even of nearly the same energy, can halve or double a heavy mass.", "These masses can depend strongly on the U, and with the same U two codes differed by a quarter in one of our tests. Real carriers in such a crystal may hop as small polarons, which are left out.", "The remaining notes are on the crystal's structure and ground state.", "In our tests on five chlorides and bromides, the gap in r²SCAN with a U was up to 1.5 eV too narrow.", "r²SCAN+U+rVV10 can choose the wrong magnetic order, or give one to a crystal that really has none.", "A U can give moments to a compound with one d electron that really has none, as it does the metal SrVO₃, and VO₂, whose ions really pair."], "caution": "Some of these results are doubtful; see the notes after them.", "structure": {"cell": {"a": 7.227, "c": 6.249}, "sites": [["Ti", "3d", 0.1627, 0.8373, 0], ["Te", "1a", 0, 0, 0.2925], ["Cl", "1b", "1/3", "2/3", 0.7626], ["Cl", "3d", 0.4923, 0.5077, 0.2063], ["Cl", "3d", 0.8382, 0.1618, 0.7839]], "relaxed_in": "r²SCAN+U+rVV10 (U = 1.4 eV on Ti)", "starting_structure": "a calculated one, made by putting other elements into a structure from the Materials Project or the Crystallography Open Database and relaxing it with the learned potential PET-OMat"}, "values": {"electron_mass_mₑ": 5.5, "electron_masses_by_direction_mₑ": {"in the ab plane": 3.9, "along c": 30}, "electron_density_of_states_mass_mₑ": 5.9, "effective_density_of_conduction_states_at_300_K_per_cm3": 3.6e+20, "conduction_bottom_at": "A", "distance_to_the_next_conduction_band_of_its_spin_eV": 0.0, "distance_to_the_conduction_bottom_of_the_other_spin_eV": 0.5, "hole_mass_mₑ": 4.0, "hole_masses_by_direction_mₑ": {"in the ab plane": 3.3, "along c": 6.8}, "hole_density_of_states_mass_mₑ": 3.4, "effective_density_of_valence_states_at_300_K_per_cm3": 1.6e+20, "valence_top_at": "H", "distance_to_the_next_valence_band_of_its_spin_eV": 0.03, "distance_to_the_valence_top_of_the_other_spin_eV": 0.79}, "ground_state": {"method": "r²SCAN+U+rVV10", "program": "dft", "energy_above_hull_meV_per_atom": 30, "magnetic_order": "ferromagnetic"}, "notes_on_the_results": {"notes": ["Two bands of one spin meet at the conduction bottom, to within 5 meV.", "The remaining notes are on the crystal's structure and ground state.", "The crystal's relaxation moved far from the starting structure.", "One compound that might be among its lowest competing phases, Ti₅Te₆ (structure by analogy, space group P-3m1, with 33 atoms in its primitive cell), went uncalculated, so the energy above the hull may be too low."], "on_the_method": {"known_error": "We have no test on magnets or on bands as narrow as its electrons' and holes', whose masses depend strongly on the functional and the U, and whose real carriers often hop as small polarons."}}, "run_times": {"this_property": ["r²SCAN+U+rVV10 single point with band energies, 4 runs (11 atoms, 150 k-points, spin-polarised): from 11 s (bands at 27 k-points) to 86 s (bands at 320 k-points) on 16 vCPUs, summing to 2.5 min.", "BoltzTraP2, band interpolation and Boltzmann transport (11 atoms, 9 bands, 162 irreducible k-points): 3 s on 4 vCPUs (AMD EPYC).", "Together these used 40 vCPU-minutes."]}}